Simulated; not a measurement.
{"formula": "Ag3TcI2Cl6", "space_group": "C2/m", "property": "orbital make-up of the electronic states", "method": {"name": "r²SCAN+rVV10, with Löwdin's projections of the states", "program": "our DFT code", "known_error": "In our tests on 61 crystals, our DFT code and VASP agreed within 0.05 eV on a centre and 1 point on a share nine times in ten, but another choice of orbitals often changes a share by 10 to 60% of itself, and typically moves a centre by 0.1 eV, or by 0.3 for an early metal's d and 0.7 for a metal's p."}, "notes": ["Our DFT code projects the states on free atoms' orbitals, made orthogonal by Löwdin's method, and our own script averages over energy, so counts and shares are approximate.", "A shell's centre is the mean energy of the middle 80% of its filled states, over all its element's atoms, and its marks are the means around their 10% and 90% points. Its count includes its share of the bonds, so a formally empty shell has one too.", "Energies are from the Fermi level, and states are counted down to −12 eV, or −17 for I 5p and Cl 3p. A shell may have gaps between its marks, so its centre is a mean and needn't be a level. Weight in a distant band can pull a mark far out, and the centre too.", "Densities of states are of both spins, and are converged to about 5%, except beside narrow peaks and in dips. Those at the Fermi level are averaged over about 0.1 eV, so beside a steep edge they take in its tail.", "The rest of the states lies in shells that aren't named, such as most elements' outer s, or in no orbital, as between the atoms. Most metals' empty p shells aren't projected on, so their neighbours' counts and shares take in part of that weight.", "These states are calculated without spin–orbit coupling, which would split I 5p.", "The remaining notes are on the crystal's structure and ground state.", "Without a U, r²SCAN+rVV10 can turn an insulating oxide or halide with moments into a metal.", "r²SCAN+rVV10 can give a metal moments that are too large, or that the real one lacks, and can choose the wrong order."], "caution": "The crystal's structure or ground state is in some doubt; see the notes after the results.", "structure": {"cell": {"a": 14.141, "b": 7.359, "c": 5.866, "beta": 90.99}, "sites": [["Ag", "2a", 0, 0, 0], ["Ag", "4f", 0.25, 0.25, 0.5], ["Tc", "2d", 0, 0.5, 0.5], ["I", "4i", 0.1852, 0, 0.1849], ["Cl", "4i", 0.3691, 0, 0.7391], ["Cl", "8j", 0.0743, 0.2713, 0.7216]], "relaxed_in": "r²SCAN+rVV10", "starting_structure": "a calculated one from the Alexandria database"}, "values": {"filled_shells": {"Ag 4d": {"electrons_per_atom": 9.8, "centre_eV": -2.9, "lower_mark_eV": -4.2, "upper_mark_eV": -1.3}, "Tc 4d": {"electrons_per_atom": 5.2, "centre_eV": -3.5, "lower_mark_eV": -5.3, "upper_mark_eV": -0.8}, "I 5p": {"electrons_per_atom": 5.3, "centre_eV": -2.0, "lower_mark_eV": -4.5, "upper_mark_eV": -0.4}, "Cl 3p": {"electrons_per_atom": 5.4, "centre_eV": -3.22, "lower_mark_eV": -5.1, "upper_mark_eV": -1.2}}, "states_at_the_fermi_level_per_eV_per_atom": 0.36, "mean_states_per_eV_per_atom_in_ranges_from_the_fermi_level": {"−1.5 to 0 eV": 0.89, "−0.3 to 0 eV": 0.5, "0 to 0.3 eV": 0.25, "0 to 1.5 eV": 0.22}, "shares_at_the_fermi_level_percent": {"I 5p": 37, "Ag 4d": 26, "Cl 3p": 26, "Tc 4d": 7, "the rest": 4}, "states_at_the_fermi_level_per_eV_per_atom_of_its_element": {"Ag 4d": 0.38, "Tc 4d": 0.31, "I 5p": 0.8, "Cl 3p": 0.19}}, "ground_state": {"method": "r²SCAN+rVV10", "program": "our DFT code", "energy_above_hull_meV_per_atom": 24, "magnetic_order": "ferromagnetic", "kind_of_order_is_decided_in_this_method": false}, "notes_on_the_results": {"notes": ["Within 1.5 eV of the Fermi level the density of states, per eV and atom and averaged over about 0.1 eV, is highest (1.51) at −1.45 eV. Unaveraged, it is under 0.002, as in a gap or a very light band, from about +0.53 to +0.93 eV.", "The remaining notes are on the crystal's structure and ground state.", "The magnetic order is undecided, since the lowest states are too close to rank with confidence.", "The ground state's Fermi level lies about 0.5 eV below a gap of about 0.4 eV, with 1 hole between them for every 12 atoms."]}, "run_times": {"this_property": ["Our DFT code, r²SCAN+rVV10 single point with density of states (12 atoms, 6×6×6 k-mesh, 1,100-point k-mesh for the density of states, spin-polarised): 3.5 min on 16 vCPUs (Intel Xeon)."]}}